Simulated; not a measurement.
{"formula": "La3BO3N2", "space_group": "Pnma", "property": "self-trapping of a carrier as a small polaron", "of": {"carrier": "electron"}, "method": {"name": "r²SCAN supercell at one k-point, searched from several distortions in PBEsol, with the carrier's self-interaction avoided by taking its energy from an orbital of the distorted, neutral cell and its forces from a run with a twentieth of it", "program": "VASP 6.6.1, with our DFT code for the permittivities", "known_error": "In 34 cases in oxides and halides, of which only three were free holes, it agreed with measurement on whether a carrier traps itself."}, "notes": ["Only a few of the crystal's bonds and sites were distorted, so a trap elsewhere isn't ruled out.", "The remaining notes are on the crystal's structure and ground state.", "The gap in r²SCAN is typically 20 to 30% too narrow, by our tests."], "caution": "Some of these results are doubtful; see the notes after them.", "values": {"trapping_energy_eV": 0.0}, "structure": {"cell": {"a": 12.721, "b": 3.706, "c": 11.029}, "sites": [["La", "4c", 0.1146, 0.25, 0.1101], ["La", "4c", 0.1275, 0.25, 0.7253], ["La", "4c", 0.3844, 0.25, 0.9172], ["B", "4c", 0.2902, 0.25, 0.4181], ["O", "4c", 0.4032, 0.25, 0.4211], ["O", "4c", 0.4464, 0.25, 0.7102], ["O", "4c", 0.4668, 0.25, 0.1102], ["N", "4c", 0.2329, 0.25, 0.5319], ["N", "4c", 0.2384, 0.25, 0.3002]], "relaxed_in": "r²SCAN", "starting_structure": "a calculated one from the Materials Project"}, "ground_state": {"method": "r²SCAN", "program": "our DFT code", "energy_above_hull_meV_per_atom": 7, "magnetic_order": "none"}, "notes_on_the_results": {"notes": ["The supercell has 108 atoms, and its images lie 11.0 Å apart. In that cell, at one mean-value k-point, away from Γ, VASP relaxed four starting distortions with PBEsol, in which none bound the electron, and then the likeliest of them with r²SCAN. In r²SCAN, at that k-point, the undistorted cell's lowest empty orbital is 88% on La and 8% on N, counting only what lies within spheres about the atoms, which would miss much of it if it is s-like.", "No self-trapped electron was found. From the likeliest starting structure it spread too far to count as localised in both functionals, even when the forces that it exerts on the atoms were artificially increased. So the trapping energy is given as 0. A large polaron, wider than the cell, isn't ruled out.", "A starting distortion around a single atom was calculated for La, and for no other element. Much of the conduction-band bottom lies on La, whose 4f levels r²SCAN puts too low, so the result is less certain than usual."]}, "run_times": {"this_property": ["Our DFT code, r²SCAN single point (36 atoms, 20 k-points): 28 s on 4 vCPUs (AMD EPYC).", "Our DFT code, r²SCAN DFPT Γ-point phonons, permittivity and Born charges with their ground state (36 atoms, 60 k-points, further k-points of its own for the field's response): 5.7 min on 16 vCPUs (AMD EPYC).", "pydefect, finite-size charge corrections: 3 s on 4 vCPUs (Intel Xeon)."]}}